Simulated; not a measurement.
{"molecule": "TiCl3(NMe2)", "what": "How trichloro(dimethylamido)titanium ionises, takes up an electron and breaks into ions, in the gas", "formula": "C2H6Cl3NTi", "ligands": {"NMe2": "dimethylamido"}, "about": "Each species is calculated as one molecule in vacuum, in its lowest form found. Molecules are chosen to fill series, and some have never been made.", "series": ["The ions of MCl3(NMe2), in the gas", "The ions of Ti(NMe2)X3, in the gas", "The ions of TiCl3X, in the gas", "The ions of TiClₙ(NMe2), in the gas", "The ions of TiCl₄₋ₙ(NMe2)ₙ, in the gas", "Ions by the loss of Cl from MCl3(NMe2), in the gas", "Ions by the loss of X from Ti(NMe2)X3, in the gas", "Ions by the loss of Cl from TiCl3X, in the gas", "Ions by the loss of Cl from TiClₙ(NMe2), in the gas", "Ions by the loss of Cl from TiCl₄₋ₙ(NMe2)ₙ, in the gas", "Ions by the loss of NMe2 from MCl3(NMe2), in the gas", "Ions by the loss of NMe2 from Ti(NMe2)X3, in the gas", "Ions by the loss of X from TiCl3X, in the gas", "Ions by the loss of NMe2 from TiClₙ(NMe2), in the gas", "Ions by the loss of NMe2 from TiCl₄₋ₙ(NMe2)ₙ, in the gas"], "method": {"program": "PySCF 2.15.1, with density fitting. Our own code converges most of its orbitals, by direct minimisation, moves the atoms, and does some of its sums in a faster order.", "structures": "Relaxed in ωB97X-D3(BJ) and def2-TZVP (def2-SVP on C and H past 12 atoms), with core potentials beyond Kr, and with diffuse s and p functions for an anion. Differences of its forces gave the harmonic vibrations. Hirshfeld's charges and spins rest on spherical, spin-restricted Hartree–Fock atoms in their ground configurations, with fractional fillings.", "search": "A neutral's shapes, conformers and spins were searched with the learned potential OrbMol-v2, and then with DFT. Each ion was relaxed in its likely spins, first in def2-SVP, from the neutral's structure, from forms that the potential proposed and, with up to 8 atoms, from stretched and bent ones. NMe2⁺ also started with a hydrogen moved on to the radical's N, O or S. An ion is given in the lowest form that any start reached, even if its bonds changed. Other isomers weren't searched for, and may lie lower.", "energies": "Differences of single points on those structures, with all electrons and scalar relativity (X2C), in x2c-TZVPPall with diffuse s, p and d functions (on H, x2c-TZVPall with a diffuse s). Each electronic state is the lowest found in ωB97X-D3(BJ), and the other methods start from it. Open shells are unrestricted, and so is a singlet where that was found to lower it. The main method is ωB97M-V, whose VV10 term is added after convergence, and B2GP-PLYP is a double hybrid. Each species has the spin that is lowest in ωB97M-V, unless all three other functionals put another lower. PBE0, and r²SCAN more so, tend to spread a hole or an extra electron too widely, which makes such ions too stable. An anion counts only if it holds its electron, in ωB97M-V and at its own structure, since the energy of one that doesn't depends on the basis.", "CCSD(T)": "On BHandHLYP's determinant of the same state, in x2c-QZVPPall with diffuse s to f functions (on H, x2c-TZVPPall with diffuse s and p). The empty orbitals are cut to the natural ones with fillings over about 10⁻⁴, and MP2 adds the rest. The valence is correlated, with the outer core of groups 1 to 12 and the filled d shell of groups 13 and 14. It isn't extrapolated to a complete basis.", "shared_terms": "Every method's value includes the same spin–orbit shift, from two-component X2C with Boettger's screening, in a split-valence basis, with 30% exact and 70% non-collinear Slater exchange, whose spin part is scaled where a transition metal's spin would otherwise change. In tests that scaling itself lowered a state by up to 0.14 eV (2% of an ionisation energy), and which states had it isn't recorded. The shift can also miss much of a degenerate level's lowering, which matters most in small radicals of heavy metals. Adiabatic values and thresholds are for 0 K, with the same unscaled zero-point energies. Vertical ones have none. An affinity is positive where the anion lies below the neutral.", "neutrals_whose_search_was_refined_in_PBE0-D3(BJ)_in_dft": ["TiCl3(NMe2)", "TiCl2(NMe2)", "TiCl3", "NMe2"]}, "checks_against_measurements": ["On 24 measured vertical ionisation energies of transition metals' compounds (d⁰ and d¹⁰ halides and oxides, metallocenes and two carbonyls), ωB97M-V is off by a mean of 0.22 eV (2.3%), which passes the limit of 5% that was set beforehand, as do its trends. It had no case like this one, so this counts as unchecked.", "On 23 measured adiabatic ionisation energies of transition metals' compounds (small oxides, carbonyls, Cp compounds and three monofluorides), ωB97M-V is off by a mean of 0.22 eV (2.9%), which passes the limit of 5% that was set beforehand, as do its trends. It had no case like this one, so this counts as unchecked.", "On 36 measured adiabatic electron affinities of transition metals' compounds (mostly oxides and carbonyls, with only two halides), ωB97M-V is off by a mean of 0.20 eV (9.8%), which passes the limit of 12% that was set beforehand, as do its trends. It had no case like this one, so this counts as unchecked.", "On 14 measured vertical detachment energies (two thirds of them of metal halides' closed-shell anions), ωB97M-V is off by a mean of 0.13 eV (2.7%), but that is too few to judge. It gave no value for 1 more. Its mean signed error is -2.0%, and its largest is 0.22 eV. Its differences between related molecules are 17% off, and 5 of the 5 that are clearly not zero have the right sign. The other methods' mean errors are PBE0-D3(BJ) 11.1% on 14, r²SCAN-D4 15.0% on 14, B2GP-PLYP-D3(BJ) 5.4% on 14, CCSD(T) 1.2% on 14.", "On 16 measured thresholds of dissociative ionisation (of halomethanes, three hydrides and three carbonyls), ωB97M-V is off by a mean of 0.25 eV (2.1%), which passes the limit of 3% that was set beforehand, as do its trends. It had no case like this one, so this counts as unchecked.", "Vertical affinities and the other thresholds have no check of their own."], "check_of_the_search": "120 of these molecules, of up to 25 atoms, were drawn at random and calculated again from other starts, with twice the search. Of 63 main-group ones, 59 kept their ionisation energies and adiabatic affinity within 0.05 eV (about 0.5% of an ionisation energy), and in 1 a value changed by over 0.2 eV or only one search found the ion. Of 57 with a transition metal, 54 kept their ionisation energies and adiabatic affinity within 0.05 eV (about 0.5% of an ionisation energy), and in none a value changed by over 0.2 eV or only one search found the ion.", "check_in_a_second_code": "Psi4 1.11 repeated ωB97M-V's single points for 56 small molecules drawn at random, from its own first guess and with no search for the electronic state. Of 99 adiabatic ionisation energies and affinities, 88 agree within 0.02 eV (about 0.2% of an ionisation energy, or 1% of an affinity), and 9 differ by over 0.1 eV. In 8 of those Psi4's total energies are the higher, as they would be if it stopped in a higher state. The median difference is 0.3 meV. ", "doubts": ["Some of these results are doubtful; see the notes after them."], "ionisation": {"vertical_ionisation_energy": {"eV": {"ωB97M-V": 9.4, "PBE0-D3(BJ)": 9.21, "r²SCAN-D4": 9.06, "B2GP-PLYP-D3(BJ)": 9.44, "CCSD(T)": 9.55}, "agreement": "They agree on its sign, and span 0.49 eV (5% of ωB97M-V's).", "of_which_eV": {"spin–orbit": 0.0}}, "adiabatic_ionisation_energy": {"eV": {"ωB97M-V": 8.74, "PBE0-D3(BJ)": 8.59, "r²SCAN-D4": 8.49, "B2GP-PLYP-D3(BJ)": 8.77, "CCSD(T)": 8.88}, "agreement": "They agree on its sign, and span 0.39 eV (4% of ωB97M-V's).", "of_which_eV": {"zero-point": -0.05, "spin–orbit": 0.0}}, "the_ion's_relaxation_from_the_neutral's_structure_in_ωB97M-V_eV": -0.62, "the_orbital_that_is_emptied_in_ωB97M-V": {"percent_on": {"N 2p": 57, "H 1s": 14, "Cl 3p": 12, "Ti 3d": 12, "C 2p": 4}, "rms_radius_Å": 1.8, "without_that_electron_it_is_a": "doublet"}}, "attachment": {"vertical_electron_affinity": {"eV": {"ωB97M-V": 1.74, "PBE0-D3(BJ)": 1.56, "r²SCAN-D4": 1.2, "B2GP-PLYP-D3(BJ)": 1.31, "CCSD(T)": 1.43}, "agreement": "They agree on its sign, and span 0.54 eV (31% of ωB97M-V's).", "of_which_eV": {"spin–orbit": 0.0}}, "adiabatic_electron_affinity": {"eV": {"ωB97M-V": 2.34, "PBE0-D3(BJ)": 2.11, "r²SCAN-D4": 1.77, "B2GP-PLYP-D3(BJ)": 1.87, "CCSD(T)": 1.96}, "agreement": "They agree on its sign, and span 0.57 eV (24% of ωB97M-V's).", "of_which_eV": {"zero-point": 0.06, "spin–orbit": 0.0}}, "anion's_vertical_detachment_energy": {"eV": {"ωB97M-V": 2.76, "PBE0-D3(BJ)": 2.51, "r²SCAN-D4": 2.07, "B2GP-PLYP-D3(BJ)": 2.21, "CCSD(T)": 2.33}, "agreement": "They agree on its sign, and span 0.69 eV (25% of ωB97M-V's).", "of_which_eV": {"spin–orbit": 0.0}}, "the_ion's_relaxation_from_the_neutral's_structure_in_ωB97M-V_eV": -0.54, "the_extra_electron's_orbital_in_the_relaxed_anion_in_ωB97M-V": {"percent_on": {"Ti 3d": 79, "Cl 3p": 12, "beyond the free atoms' filled and partly filled shells": 8}, "rms_radius_Å": 1.3, "without_that_electron_it_is_a": "singlet"}}, "breaking": {"a_threshold_is": "The least energy that an electron has to bring, for two parts at rest in their lowest forms. An ion can appear later than that, since no barrier or rate of breaking is calculated, and attachment happens only at the molecule's resonances, which aren't calculated either. A negative threshold means that the step gives out energy. To break a bond into neutrals or an ion pair, an electron usually has to excite the molecule first, which can take several eV more than the energy given. Only the breaks that are listed were calculated, and another, such as one within a ligand or the loss of H2 or HX, may need less.", "breaks": [{"parts": [{"species": "TiCl2(NMe2)", "name": "dichloro(dimethylamido)titanium", "spins": {"TiCl2(NMe2)": "doublet", "TiCl2(NMe2)⁺": "singlet", "TiCl2(NMe2)⁻": "triplet"}, "in_ωB97M-V_eV": {"adiabatic ionisation energy": 7.77, "adiabatic electron affinity": 1.25}}, {"species": "Cl", "name": "chlorine atom", "spins": {"Cl": "doublet", "Cl⁺": "triplet", "Cl⁻": "singlet"}, "in_ωB97M-V_eV": {"adiabatic ionisation energy": 12.99, "adiabatic electron affinity": 3.59}}], "thresholds": [{"bond dissociation energy at 0 K": "TiCl3(NMe2) → TiCl2(NMe2) + Cl", "eV": {"ωB97M-V": 3.93, "PBE0-D3(BJ)": 4.07, "r²SCAN-D4": 4.38, "B2GP-PLYP-D3(BJ)": 4.32, "CCSD(T)": 4.28}, "agreement": "They agree on its sign, and span 0.45 eV (11% of ωB97M-V's).", "of_which_eV": {"zero-point": -0.06, "spin–orbit": -0.04}}, {"dissociative ionisation": "e⁻ + TiCl3(NMe2) → TiCl2(NMe2)⁺ + Cl + 2 e⁻", "eV": {"ωB97M-V": 11.71, "PBE0-D3(BJ)": 11.68, "r²SCAN-D4": 11.75, "B2GP-PLYP-D3(BJ)": 11.66, "CCSD(T)": 11.75}, "agreement": "They agree on its sign, and span 0.09 eV (1% of ωB97M-V's).", "of_which_eV": {"zero-point": -0.03, "spin–orbit": -0.04}, "dissociation_energy_of_TiCl3(NMe2)⁺_into_these_in_ωB97M-V_eV": 2.97}, {"dissociative ionisation": "e⁻ + TiCl3(NMe2) → TiCl2(NMe2) + Cl⁺ + 2 e⁻", "eV": {"ωB97M-V": 16.92, "PBE0-D3(BJ)": 17.04, "r²SCAN-D4": 17.41, "B2GP-PLYP-D3(BJ)": 17.2, "CCSD(T)": 17.18}, "agreement": "They agree on its sign, and span 0.49 eV (3% of ωB97M-V's).", "of_which_eV": {"zero-point": -0.06, "spin–orbit": -0.01}, "dissociation_energy_of_TiCl3(NMe2)⁺_into_these_in_ωB97M-V_eV": 8.18}, {"dissociative attachment": "e⁻ + TiCl3(NMe2) → TiCl2(NMe2)⁻ + Cl", "eV": {"ωB97M-V": 2.68, "PBE0-D3(BJ)": 2.92, "r²SCAN-D4": 3.39, "B2GP-PLYP-D3(BJ)": 3.26, "CCSD(T)": 3.23}, "agreement": "They agree on its sign, and span 0.71 eV (26% of ωB97M-V's).", "of_which_eV": {"zero-point": -0.12, "spin–orbit": -0.04}, "dissociation_energy_of_TiCl3(NMe2)⁻_into_these_in_ωB97M-V_eV": 5.02}, {"dissociative attachment": "e⁻ + TiCl3(NMe2) → TiCl2(NMe2) + Cl⁻", "eV": {"ωB97M-V": 0.35, "PBE0-D3(BJ)": 0.55, "r²SCAN-D4": 0.81, "B2GP-PLYP-D3(BJ)": 0.81, "CCSD(T)": 0.75}, "agreement": "They agree on its sign, and span 0.46 eV (131% of ωB97M-V's).", "of_which_eV": {"zero-point": -0.06, "spin–orbit": 0.0}, "dissociation_energy_of_TiCl3(NMe2)⁻_into_these_in_ωB97M-V_eV": 2.68}, {"ion pair": "e⁻ + TiCl3(NMe2) → TiCl2(NMe2)⁺ + Cl⁻ + e⁻", "eV": {"ωB97M-V": 8.12, "PBE0-D3(BJ)": 8.16, "r²SCAN-D4": 8.17, "B2GP-PLYP-D3(BJ)": 8.15, "CCSD(T)": 8.23}, "agreement": "They agree on its sign, and span 0.11 eV (1% of ωB97M-V's).", "of_which_eV": {"zero-point": -0.03, "spin–orbit": 0.0}}]}, {"parts": [{"species": "TiCl3", "name": "titanium trichloride", "spins": {"TiCl3": "doublet", "TiCl3⁺": "singlet", "TiCl3⁻": "triplet"}, "in_ωB97M-V_eV": {"adiabatic ionisation energy": 9.18, "adiabatic electron affinity": 2.18}}, {"species": "NMe2", "name": "dimethylaminyl radical", "spins": {"NMe2": "doublet", "NMe2⁺": "singlet", "NMe2⁻": "singlet"}, "in_ωB97M-V_eV": {"adiabatic ionisation energy, to NMe2⁺ (rearranged)": 5.76, "adiabatic electron affinity": 0.47}, "notes": ["NMe2⁺ has 1 stretched or broken C–H bond (1.97 Å) and 1 new N–H contact at a bonding distance (1.02 Å).", "In the search's def2-SVP, the lowest form with the neutral's bonds is a triplet 3.2 eV higher, which may not be a minimum."]}], "thresholds": [{"bond dissociation energy at 0 K": "TiCl3(NMe2) → TiCl3 + NMe2", "eV": {"ωB97M-V": 2.89, "PBE0-D3(BJ)": 2.99, "r²SCAN-D4": 3.18, "B2GP-PLYP-D3(BJ)": 3.39, "CCSD(T)": 3.43}, "agreement": "They agree on its sign, and span 0.54 eV (19% of ωB97M-V's).", "of_which_eV": {"zero-point": -0.15, "spin–orbit": 0.0}}, {"dissociative ionisation": "e⁻ + TiCl3(NMe2) → TiCl3⁺ + NMe2 + 2 e⁻", "eV": {"ωB97M-V": 12.07, "PBE0-D3(BJ)": 11.97, "r²SCAN-D4": 11.85, "B2GP-PLYP-D3(BJ)": 12.15, "CCSD(T)": 12.28}, "agreement": "They agree on its sign, and span 0.43 eV (4% of ωB97M-V's).", "of_which_eV": {"zero-point": -0.12, "spin–orbit": 0.0}, "dissociation_energy_of_TiCl3(NMe2)⁺_into_these_in_ωB97M-V_eV": 3.33}, {"dissociative ionisation": "e⁻ + TiCl3(NMe2) → TiCl3 + NMe2⁺ (rearranged) + 2 e⁻", "eV": {"ωB97M-V": 8.65, "PBE0-D3(BJ)": 8.88, "r²SCAN-D4": 9.17, "B2GP-PLYP-D3(BJ)": 9.12, "CCSD(T)": 9.16}, "agreement": "They agree on its sign, and span 0.52 eV (6% of ωB97M-V's).", "of_which_eV": {"zero-point": 0.0, "spin–orbit": 0.0}, "dissociation_energy_of_TiCl3(NMe2)⁺_into_these_in_ωB97M-V_eV": -0.09}, {"dissociative attachment": "e⁻ + TiCl3(NMe2) → TiCl3⁻ + NMe2", "eV": {"ωB97M-V": 0.71, "PBE0-D3(BJ)": 0.96, "r²SCAN-D4": 1.34, "B2GP-PLYP-D3(BJ)": 1.39, "CCSD(T)": 1.47}, "agreement": "They agree on its sign, and span 0.76 eV (107% of ωB97M-V's).", "of_which_eV": {"zero-point": -0.17, "spin–orbit": 0.0}, "dissociation_energy_of_TiCl3(NMe2)⁻_into_these_in_ωB97M-V_eV": 3.05}, {"dissociative attachment": "e⁻ + TiCl3(NMe2) → TiCl3 + NMe2⁻", "eV": {"ωB97M-V": 2.43, "PBE0-D3(BJ)": 2.59, "r²SCAN-D4": 2.78, "B2GP-PLYP-D3(BJ)": 2.92, "CCSD(T)": 2.92}, "agreement": "They agree on its sign, and span 0.49 eV (20% of ωB97M-V's).", "of_which_eV": {"zero-point": -0.22, "spin–orbit": 0.0}, "dissociation_energy_of_TiCl3(NMe2)⁻_into_these_in_ωB97M-V_eV": 4.76}, {"ion pair": "e⁻ + TiCl3(NMe2) → TiCl3⁻ + NMe2⁺ (rearranged) + e⁻", "eV": {"ωB97M-V": 6.47, "PBE0-D3(BJ)": 6.84, "r²SCAN-D4": 7.34, "B2GP-PLYP-D3(BJ)": 7.12, "CCSD(T)": 7.2}, "agreement": "They agree on its sign, and span 0.87 eV (13% of ωB97M-V's).", "of_which_eV": {"zero-point": -0.02, "spin–orbit": 0.0}}]}], "notes": ["In ωB97M-V the lowest dissociative ionisation here is e⁻ + TiCl3(NMe2) → TiCl3 + NMe2⁺ (rearranged) + 2 e⁻, at 8.65 eV. It's the lowest in the other methods too.", "Of the thresholds given, the lowest whose ion keeps its own bonds is e⁻ + TiCl3(NMe2) → TiCl2(NMe2)⁺ + Cl + 2 e⁻, at 11.71 eV.", "In ωB97M-V the form found of TiCl3(NMe2)⁺ lies 0.09 eV above TiCl3 and NMe2⁺ (rearranged), so it's at best metastable, and a loose complex of those would be lower.", "In ωB97M-V the lowest dissociative attachment here is e⁻ + TiCl3(NMe2) → TiCl2(NMe2) + Cl⁻, at 0.35 eV. It's the lowest in the other methods too."]}, "structures": [{"species": "TiCl3(NMe2)", "spin": "singlet", "in_ωB97X-D3(BJ)": {"parts": [{"part": "Ti", "count": 1, "Hirshfeld_charge_e": 0.43}, {"part": "Cl", "count": 1, "distances_Å": {"Ti–Cl": 2.184}, "Hirshfeld_charge_e": -0.15}, {"part": "Cl", "count": 2, "distances_Å": {"Ti–Cl": 2.202}, "Hirshfeld_charge_e": -0.18}, {"part": "NMe2", "count": 1, "distances_Å": {"Ti–N": 1.813}, "Hirshfeld_charge_e": 0.07}], "angles_degrees": {"Cl–Ti–Cl": [110, 112], "Cl–Ti–N": [108]}, "zero_point_energy_eV": 2.369, "atoms_Å": "Ti 0.000 0.000 0.000; Cl -1.260 0.744 -1.622; Cl -1.138 -0.271 1.866; Cl 1.011 -1.879 -0.543; C 2.204 0.853 1.374; N 1.282 1.243 0.313; C 1.544 2.536 -0.294; H 3.233 0.785 0.983; H 2.170 1.583 2.201; H 1.934 -0.133 1.784; H 0.802 2.747 -1.074; H 1.495 3.333 0.469; H 2.551 2.548 -0.747"}}, {"species": "TiCl3(NMe2)⁺", "spin": "doublet", "⟨S²⟩_in_ωB97M-V": 0.76, "starts_relaxed": {"by the learned potential": 20, "by DFT": 2}, "in_ωB97X-D3(BJ)": {"parts": [{"part": "Ti", "count": 1, "Hirshfeld_charge_e": 0.53, "Hirshfeld_spin": 0.02}, {"part": "Cl", "count": 3, "distances_Å": {"Ti–Cl": 2.127}, "Hirshfeld_charge_e": -0.02, "Hirshfeld_spin": 0.02}, {"part": "NMe2", "count": 1, "distances_Å": {"Ti–N": 2.041}, "Hirshfeld_charge_e": 0.53, "Hirshfeld_spin": 0.93}], "angles_degrees": {"Cl–Ti–Cl": [113, 114], "Cl–Ti–N": [103, 104, 107]}, "zero_point_energy_eV": 2.321, "atoms_Å": "Ti 0.000 0.000 0.000; Cl 0.404 -1.532 1.420; Cl -1.449 1.409 0.663; Cl 1.745 0.886 -0.834; C -0.039 -2.029 -2.202; N -0.828 -0.997 -1.576; C -2.154 -0.772 -2.091; H -0.623 -2.967 -2.237; H 0.907 -2.192 -1.669; H 0.170 -1.729 -3.246; H -2.422 0.291 -2.009; H -2.251 -1.133 -3.126; H -2.862 -1.337 -1.451"}}, {"species": "TiCl3(NMe2)⁻", "spin": "doublet", "⟨S²⟩_in_ωB97M-V": 0.75, "starts_relaxed": {"by the learned potential": 20, "by DFT": 3}, "in_ωB97X-D3(BJ)": {"parts": [{"part": "Ti", "count": 1, "Hirshfeld_charge_e": 0.3, "Hirshfeld_spin": 0.91}, {"part": "Cl", "count": 3, "distances_Å": {"Ti–Cl": 2.322}, "Hirshfeld_charge_e": -0.35, "Hirshfeld_spin": 0.03}, {"part": "NMe2", "count": 1, "distances_Å": {"Ti–N": 1.901}, "Hirshfeld_charge_e": -0.25, "Hirshfeld_spin": 0.02}], "angles_degrees": {"Cl–Ti–Cl": [109, 112, 114], "Cl–Ti–N": [104, 108, 110]}, "zero_point_energy_eV": 2.311, "atoms_Å": "Ti 0.000 0.000 0.000; Cl 0.842 -1.416 1.637; Cl -1.579 1.409 0.951; Cl 1.632 1.195 -1.141; C -0.079 -2.176 -1.916; N -0.809 -1.064 -1.352; C -2.015 -0.750 -2.076; H -0.675 -3.113 -1.901; H 0.840 -2.364 -1.338; H 0.219 -1.985 -2.969; H -2.527 0.104 -1.606; H -1.808 -0.485 -3.136; H -2.724 -1.606 -2.086"}}], "notes_on_the_results": {"doubts": ["ωB97M-V is 0.76 eV from CCSD(T) for e⁻ + TiCl3(NMe2) → TiCl3⁻ + NMe2 (and over 0.35 eV for the adiabatic electron affinity, the anion's vertical detachment energy and 6 more thresholds), so the main value is unsure.", "CCSD(T) is unsure, since its triples move it by 0.99 eV for e⁻ + TiCl3(NMe2) → TiCl3⁻ + NMe2 (and over 0.6 eV for the anion's vertical detachment energy and 6 more thresholds)."]}, "run_times": ["ωB97X-D3(BJ) relaxations of a neutral species, with its vibrations, and its single points in four functionals and with spin–orbit coupling, and its ions at that structure, its Hartree–Fock orbitals and its dipole in small fields, in PySCF, 2 runs (12 to 13 atoms): 735 to 1,439 s each on 8 vCPUs (AMD EPYC, Intel Xeon).", "CCSD(T) in a quadruple-zeta basis, in PySCF, 6 runs (13 atoms): 1,017 to 19,690 s each on 32 vCPUs (AMD EPYC, Intel Xeon).", "search over the ions' shapes, conformers and spins, with the learned potential OrbMol-v2, 4 runs (4 to 13 atoms): 21 to 78 s each on 4 vCPUs (AMD EPYC, Intel Xeon).", "ωB97X-D3(BJ) relaxations of a cation, with its vibrations, and its single points in four functionals and with spin–orbit coupling, in PySCF, 2 runs (12 to 13 atoms): 671 to 1,096 s each on 8 vCPUs (AMD EPYC).", "ωB97X-D3(BJ) relaxations of an anion, with its vibrations, and its single points in four functionals and with spin–orbit coupling, in PySCF, 2 runs (12 to 13 atoms): 1,331 to 1,486 s each on 8 vCPUs (AMD EPYC).", "CCSD(T) in a quadruple-zeta basis, in PySCF, 12 runs (4 to 12 atoms): 82 to 8,037 s each on 16 vCPUs (AMD EPYC, Intel Xeon).", "ωB97X-D3(BJ) relaxations of a neutral species, with its vibrations, and its single points in four functionals and with spin–orbit coupling, and its ions at that structure, its Hartree–Fock orbitals and its dipole in small fields, in PySCF, 3 runs (1 to 9 atoms): 20 to 705 s each on 4 vCPUs (AMD EPYC).", "CCSD(T) in a quadruple-zeta basis, in PySCF, 6 runs (1 to 9 atoms): 6 to 250 s each on 4 vCPUs (AMD EPYC, Intel Xeon).", "ωB97X-D3(BJ) relaxations of a cation, with its vibrations, and its single points in four functionals and with spin–orbit coupling, in PySCF, 3 runs (1 to 9 atoms): 14 to 594 s each on 4 vCPUs (AMD EPYC, Intel Xeon).", "ωB97X-D3(BJ) relaxations of an anion, with its vibrations, and its single points in four functionals and with spin–orbit coupling, in PySCF, 3 runs (1 to 9 atoms): 13 to 838 s each on 4 vCPUs (AMD EPYC)."]}